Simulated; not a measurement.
{"material": "amorphous SiO₂/largely crystalline HfO₂ with an oxide layer of 50% In and 50% Mo", "family": "dipole layers between amorphous silica and largely crystalline hafnia", "design": {"dopant": "Mo", "codopant": "In", "share": 50}, "added_cations_1e14_per_cm2": {"In": 3.63, "Mo": 3.63}, "method": "Learned potentials made this structure. NEP89 quenched the two films, and PET-MAD relaxed them, and then, with every mass set to 25 u, melted the middle of the stack at 5000 K, held it at 3200 K for 4.5 ps, cooled it to 1400 K in 9 ps and then to 100 K, and relaxed it. r²SCAN at 500 eV (PAW, Γ point, dipole correction) then relaxed it for up to 12 steps, towards 0.12 eV/Å. Atoms tagged 0 stayed where the potentials put them, and those tagged 2 moved as one body. The undoped stacks' and crystalline oxides' values were calculated beforehand in the DFT code, with the same PAW files. A threshold shift is the vacuum step of a blank, which is the same stack with a layer of HfO₂, less this stack's.", "check_against_measurements": "This method missed its check: for six elements, differences between mean shifts were 0.32 V off, where 0.25 was allowed and predicting no change gives 0.44. That supports a large change's direction, and not its size. The other quantities are unchecked. No measured shift was compared for In. No measured shift was compared for Mo.", "limits": "There is no silicon channel, gate metal or fixed charge, and the layer was put at the interface by hand. The potentials have no explicit long-range electrostatics. PET-MAD's energies favour large dipoles more than r²SCAN's do, so it probably exaggerates differences between layers. The slab's free faces can set its gap. The melt's height is fixed by an assumed volume for each oxide, which the added thickness mostly repeats.", "note": "This is one small glass. Its step scatters from glass to glass by 0.6 to 1.2 V, depending on the layer, so only the mean of many is a prediction. A state's shares are as the DFT code divides it among the atoms, and another division would give other shares.", "zero_of_the_shifts": "The blank only adds HfO₂ to HfO₂, which should shift nothing, yet its vacuum step lies 0.26 ± 0.05 V from that of the stack with no layer, for an unknown cause. So the zero of these shifts is unsure by about that much, and those from the blank were mostly more negative than the measured ones. This layer's mean shift is negative from the blank and positive from the stack with no layer, so the calculation doesn't show which way it moves a threshold.", "threshold_shift_of_all_cells_V": {"mean": -0.236, "standard_error": 0.079, "cells": 126, "mean_from_the_stack_with_no_layer": 0.022}, "r2SCAN": {"vacuum_step_hafnia_less_silica_eV": -1.34, "slab_gap_eV": 1.981, "highest_filled_state_shares": {"O": 0.94, "Si": 0.04, "Hf": 0.0, "In": 0.01, "Mo": 0.0}, "lowest_empty_state_shares": {"O": 0.49, "Si": 0.06, "Hf": 0.0, "In": 0.45, "Mo": 0.0}, "threshold_shift_V": 0.372, "largest_force_left_eV_per_angstrom": 0.067, "dopants": {"In": {"effective_coordination_number": 3.92, "oxygen_bond_angstrom": 2.093, "share_of_its_oxygens_on_Si": 0.62, "share_of_its_oxygens_on_Hf": 0.23}, "Mo": {"effective_coordination_number": 4.13, "oxygen_bond_angstrom": 1.801, "share_of_its_oxygens_on_Si": 0.17, "share_of_its_oxygens_on_Hf": 0.5}}, "Si_O_Si_bridges": 41, "oxygens_on_one_Si": 14, "O_O_bonds": 0}, "structure_from_the_learned_potentials": {"cell_angstrom": [10.5, 10.5, 30.0], "elements": "O O O Si O O Si O O Si Si Si O O Si Si O Si O Si O Si Si Si O O Si O Si O O O Si Si O O Si O O Si O O Si O O O O O O O O O O Si O Si Si O O Si O O O O O O O O Si O O O O Hf Hf O O O O O O O O Hf Hf O O Hf O O O Hf O O O O Hf Hf O O O O Hf O Hf O O O Hf O Hf Hf O O O O O Hf Hf Hf O O O Hf Hf O O Hf O Hf O O O Hf O Hf O O O O Hf O Hf O O In Mo O Mo In O O O O O O In Mo O O O O O O O O In O O Mo", "tags": "01101111001111000100001000001101110101111011110100001100111001111000101021211221222121121211111111222211122221221211122112212211122222112112221111111111111111111111111111", "positions_angstrom": [[9.99, 1.163, 5.401], [9.228, 0.567, 10.136], [1.945, 7.868, 15.594], [6.334, 0.602, 7.191], [10.303, 8.293, 9.364], [6.834, 7.307, 12.736], [7.464, 6.288, 11.713], [10.237, 8.674, 11.966], [8.33, 4.993, 7.893], [7.31, 4.896, 9.157], [9.817, 1.378, 11.454], [3.817, 9.029, 9.508], [6.808, 0.478, 11.227], [0.527, 2.268, 10.681], [10.016, 8.405, 7.781], [2.273, 7.023, 7.011], [2.165, 5.665, 6.113], [5.283, 0.075, 11.686], [5.89, 4.426, 8.477], [10.462, 2.546, 6.19], [2.137, 4.033, 8.182], [7.879, 7.685, 5.967], [3.579, 4.703, 11.918], [8.198, 4.75, 6.276], [9.816, 9.944, 7.281], [5.176, 10.099, 6.639], [4.969, 8.501, 6.861], [7.59, 0.715, 6.172], [8.546, 3.804, 11.697], [6.806, 6.048, 10.203], [8.616, 7.689, 7.405], [7.581, 4.823, 12.463], [0.906, 3.82, 11.315], [9.414, 8.1, 10.73], [2.608, 6.528, 8.536], [8.127, 3.832, 10.114], [9.007, 10.452, 5.956], [2.273, 3.682, 12.145], [3.68, 4.874, 10.291], [7.684, 10.382, 10.018], [10.467, 9.297, 14.586], [3.49, 7.952, 6.416], [3.466, 7.551, 16.077], [8.998, 6.63, 11.197], [8.01, 8.84, 10.342], [3.872, 8.69, 17.189], [8.546, 9.016, 5.204], [10.076, 4.22, 12.095], [6.987, 0.029, 8.556], [0.841, 7.789, 7.06], [8.214, 6.169, 5.434], [1.482, 3.083, 5.829], [3.377, 6.013, 12.755], [1.0, 9.149, 15.835], [6.249, 7.796, 6.123], [5.566, 3.624, 7.078], [2.43, 5.154, 9.329], [4.4, 7.753, 14.752], [2.092, 9.388, 13.035], [2.477, 4.132, 6.597], [10.492, 2.224, 7.773], [8.608, 2.231, 12.079], [4.639, 10.223, 10.24], [2.507, 9.903, 8.758], [3.529, 6.03, 16.61], [5.664, 2.043, 7.391], [4.088, 3.887, 6.45], [4.992, 8.235, 8.45], [0.53, 9.564, 13.054], [6.736, 4.058, 6.03], [1.08, 4.986, 10.21], [9.41, 3.754, 5.846], [3.501, 0.404, 22.782], [8.648, 0.545, 20.602], [2.088, 5.661, 23.267], [7.047, 7.713, 19.193], [2.335, 9.122, 21.068], [8.709, 2.162, 24.747], [8.711, 9.158, 24.748], [10.388, 7.681, 19.867], [0.973, 0.411, 22.982], [6.224, 3.912, 22.982], [0.651, 9.162, 24.794], [3.672, 7.344, 20.66], [10.005, 0.41, 24.374], [7.865, 7.205, 15.692], [6.264, 9.472, 16.355], [2.089, 9.161, 23.268], [1.026, 2.603, 14.705], [8.71, 5.662, 24.749], [3.758, 1.488, 14.931], [6.141, 5.682, 19.379], [7.502, 2.175, 21.218], [0.409, 9.063, 17.331], [4.747, 2.124, 20.562], [4.718, 7.054, 18.935], [8.555, 7.412, 20.51], [4.444, 4.304, 16.804], [8.752, 7.405, 22.79], [3.459, 9.159, 24.74], [8.753, 0.406, 22.791], [0.651, 2.162, 24.795], [1.158, 9.116, 19.157], [4.912, 0.341, 18.601], [8.583, 3.889, 20.695], [6.225, 0.413, 22.982], [3.5, 3.908, 22.784], [0.972, 3.911, 22.979], [4.753, 7.411, 24.369], [7.514, 5.715, 21.088], [7.341, 9.162, 23.275], [2.087, 2.162, 23.267], [7.946, 9.207, 21.152], [5.899, 2.161, 24.795], [2.327, 5.677, 21.141], [0.522, 5.597, 17.851], [9.852, 2.436, 20.259], [4.752, 0.41, 24.368], [10.005, 3.91, 24.373], [1.054, 1.932, 19.405], [2.276, 2.091, 21.096], [0.974, 7.41, 22.981], [6.226, 7.412, 22.984], [3.562, 3.919, 20.645], [4.753, 3.911, 24.368], [5.899, 5.661, 24.796], [4.638, 4.173, 18.912], [6.115, 2.104, 19.018], [4.85, 5.592, 20.983], [7.339, 2.162, 23.274], [3.458, 2.159, 24.738], [3.46, 5.662, 24.739], [0.652, 5.66, 24.794], [10.005, 7.41, 24.373], [10.447, 0.062, 19.865], [5.532, 8.874, 18.392], [3.502, 7.407, 22.783], [4.824, 9.103, 20.44], [5.659, 2.456, 17.111], [8.75, 3.909, 22.791], [7.34, 5.662, 23.276], [5.899, 9.163, 24.795], [3.723, 0.312, 20.55], [2.345, 0.36, 19.059], [7.217, 3.827, 19.248], [5.027, 0.607, 16.333], [0.995, 5.766, 19.444], [1.822, 3.966, 19.396], [7.988, 5.797, 16.775], [3.568, 8.023, 12.675], [4.883, 3.831, 12.362], [6.415, 1.954, 14.117], [2.892, 3.0, 16.901], [1.9, 0.043, 15.875], [4.657, 3.943, 14.884], [7.509, 0.682, 19.03], [1.039, 0.815, 8.76], [4.879, 2.522, 13.719], [10.105, 5.292, 20.546], [0.582, 1.926, 17.407], [5.259, 9.421, 12.827], [0.037, 0.566, 12.612], [6.222, 5.419, 17.188], [8.745, 4.5, 16.017], [3.32, 8.024, 10.613], [2.187, 7.236, 19.171], [6.384, 8.301, 14.478], [4.462, 1.326, 12.292], [8.54, 5.971, 18.48], [1.766, 1.886, 16.022]]}, "structure_after_r2SCAN": {"cell_angstrom": [10.5, 10.5, 30.0], "elements": "O O O Si O O Si O O Si Si Si O O Si Si O Si O Si O Si Si Si O O Si O Si O O O Si Si O O Si O O Si O O Si O O O O O O O O O O Si O Si Si O O Si O O O O O O O O Si O O O O Hf Hf O O O O O O O O Hf Hf O O Hf O O O Hf O O O O Hf Hf O O O O Hf O Hf O O O Hf O Hf Hf O O O O O Hf Hf Hf O O O Hf Hf O O Hf O Hf O O O Hf O Hf O O O O Hf O Hf O O In Mo O Mo In O O O O O O In Mo O O O O O O O O In O O Mo", "tags": "01101111001111000100001000001101110101111011110100001100111001111000101021211221222121121211111111222211122221221211122112212211122222112112221111111111111111111111111111", "positions_angstrom": [[9.99, 1.163, 5.401], [9.213, 0.625, 10.11], [1.87, 7.919, 15.426], [6.334, 0.602, 7.191], [10.293, 8.283, 9.353], [6.726, 7.349, 12.652], [7.418, 6.319, 11.683], [10.267, 8.7, 11.888], [8.33, 4.993, 7.893], [7.31, 4.896, 9.157], [9.805, 1.445, 11.416], [3.817, 9.04, 9.47], [6.799, 0.543, 11.198], [0.511, 2.339, 10.668], [10.016, 8.405, 7.781], [2.273, 7.023, 7.011], [2.165, 5.665, 6.113], [5.264, 0.136, 11.606], [5.89, 4.426, 8.477], [10.462, 2.546, 6.19], [2.137, 4.033, 8.182], [7.879, 7.685, 5.967], [3.58, 4.753, 11.865], [8.198, 4.75, 6.276], [9.816, 9.944, 7.281], [5.176, 10.099, 6.639], [4.969, 8.501, 6.861], [7.59, 0.715, 6.172], [8.55, 3.856, 11.713], [6.796, 6.066, 10.169], [8.616, 7.689, 7.405], [7.562, 4.87, 12.457], [0.899, 3.864, 11.322], [9.394, 8.115, 10.708], [2.608, 6.528, 8.536], [8.138, 3.86, 10.127], [9.007, 10.452, 5.956], [2.285, 3.726, 12.125], [3.676, 4.882, 10.243], [7.686, 10.423, 10.01], [10.382, 9.328, 14.449], [3.49, 7.952, 6.416], [3.376, 7.595, 15.945], [8.964, 6.664, 11.21], [8.006, 8.884, 10.344], [3.761, 8.764, 17.03], [8.546, 9.016, 5.204], [10.077, 4.279, 12.111], [6.987, 0.029, 8.556], [0.841, 7.789, 7.06], [8.214, 6.169, 5.434], [1.482, 3.083, 5.829], [3.35, 6.063, 12.685], [0.914, 9.186, 15.684], [6.249, 7.796, 6.123], [5.566, 3.624, 7.078], [2.409, 5.16, 9.318], [4.366, 7.767, 14.659], [2.089, 9.467, 12.972], [2.477, 4.132, 6.597], [10.492, 2.224, 7.773], [8.612, 2.283, 12.088], [4.662, 10.231, 10.169], [2.528, 9.907, 8.7], [3.404, 6.075, 16.479], [5.664, 2.043, 7.391], [4.088, 3.887, 6.45], [4.992, 8.235, 8.45], [0.525, 9.614, 12.963], [6.736, 4.058, 6.03], [1.066, 5.023, 10.207], [9.41, 3.754, 5.846], [3.342, 0.476, 22.533], [8.506, 0.608, 20.362], [1.93, 5.733, 23.018], [6.92, 7.79, 18.973], [2.186, 9.199, 20.829], [8.551, 2.234, 24.498], [8.552, 9.23, 24.499], [10.276, 7.738, 19.664], [0.815, 0.483, 22.733], [6.066, 3.984, 22.733], [0.493, 9.234, 24.545], [3.539, 7.424, 20.424], [9.846, 0.482, 24.125], [7.798, 7.34, 15.538], [6.165, 9.59, 16.21], [1.931, 9.233, 23.019], [0.997, 2.694, 14.518], [8.552, 5.734, 24.5], [3.659, 1.506, 14.734], [5.996, 5.755, 19.161], [7.339, 2.241, 20.954], [0.272, 9.078, 17.149], [4.599, 2.21, 20.365], [4.602, 7.142, 18.729], [8.43, 7.466, 20.272], [4.332, 4.353, 16.601], [8.594, 7.477, 22.541], [3.301, 9.23, 24.491], [8.594, 0.478, 22.542], [0.492, 2.234, 24.546], [1.021, 9.189, 18.962], [4.755, 0.452, 18.409], [8.456, 3.967, 20.451], [6.067, 0.485, 22.733], [3.341, 3.98, 22.535], [0.813, 3.983, 22.73], [4.594, 7.483, 24.12], [7.363, 5.787, 20.849], [7.182, 9.234, 23.026], [1.929, 2.234, 23.018], [7.825, 9.268, 20.911], [5.74, 2.233, 24.546], [2.172, 5.76, 20.896], [0.386, 5.689, 17.628], [9.69, 2.504, 20.0], [4.594, 0.482, 24.119], [9.846, 3.982, 24.124], [0.896, 2.006, 19.152], [2.12, 2.164, 20.848], [0.816, 7.482, 22.732], [6.067, 7.484, 22.735], [3.406, 3.994, 20.405], [4.594, 3.982, 24.119], [5.741, 5.732, 24.547], [4.502, 4.248, 18.708], [6.006, 2.176, 18.856], [4.7, 5.668, 20.769], [7.181, 2.234, 23.025], [3.299, 2.231, 24.489], [3.301, 5.734, 24.49], [0.494, 5.732, 24.545], [9.846, 7.482, 24.124], [10.306, 0.149, 19.625], [5.429, 8.978, 18.205], [3.343, 7.478, 22.534], [4.673, 9.195, 20.231], [5.602, 2.555, 16.935], [8.591, 3.981, 22.542], [7.181, 5.734, 23.027], [5.741, 9.235, 24.546], [3.567, 0.41, 20.309], [2.195, 0.441, 18.816], [7.086, 3.912, 19.019], [4.937, 0.73, 16.168], [0.856, 5.857, 19.223], [1.668, 4.054, 19.166], [7.876, 5.887, 16.56], [3.542, 8.075, 12.624], [4.908, 3.886, 12.247], [6.328, 1.994, 14.036], [2.841, 2.951, 16.785], [1.787, 0.093, 15.744], [4.454, 3.979, 14.692], [7.344, 0.695, 18.808], [1.064, 0.816, 8.728], [4.806, 2.551, 13.564], [9.954, 5.376, 20.328], [0.41, 2.026, 17.167], [5.222, 9.527, 12.787], [0.039, 0.608, 12.538], [6.109, 5.484, 16.951], [8.65, 4.622, 15.769], [3.304, 8.054, 10.583], [2.064, 7.304, 18.924], [6.318, 8.416, 14.37], [4.396, 1.399, 12.116], [8.421, 6.047, 18.266], [1.667, 1.936, 15.849]]}, "run_times": ["melt and quench of 2 cells with the learned potential PET-MAD, 64 runs (170 atoms): 1,964 to 9,350 s each on 4 vCPUs (AMD EPYC, Intel Xeon).", "r²SCAN relaxation, 128 runs (170 atoms): 116 to 1,309 s each on 16 vCPUs (AMD EPYC, Intel Xeon).", "HSE06 single point, 4 runs (170 atoms): 805 to 995 s each on 16 vCPUs (Intel Xeon)."]}